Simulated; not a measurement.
{"step": "CH3C(C)C(CH3)O* → CH3C(C)C(CH2)O* + H*", "face": "Ru(0001)", "about": "Part of a network of reactions for the thermal atomic layer deposition of Ru on itself. The slab was cut from the crystal at rev-vdW-DF2's lattice (a = 2.711, c = 4.276 Å), and is 6.4 Å thick, with its lowest 50% of atoms held. In rev-vdW-DF2's tests of this slab with Cl, CO and an adatom, a finer k-mesh than the energies' moved an energy of adsorption by up to 0.01 eV (0.5%), a wider cell (where the site was the same) by 0.01 eV (0.6%), and more held layers by 0.07 eV (3.3%), where the percentages are of those energies' mean size.", "method": "Plane-wave PAW DFT in our DFT code. rev-vdW-DF2 made the structures and vibrations, from starts that learned potentials proposed, and r²SCAN+rVV10, optB88-vdW and RPBE are single points on those structures. optB88-vdW is close kin to rev-vdW-DF2, so their agreement shows little, and RPBE has no dispersion, so it binds large fragments too weakly. A star marks what is adsorbed. Each fragment is alone in its cell on a clean face, where a film that grows is crowded and rough. Energies are electronic, with no zero-point energy unless they say so. The slab is Ru64, with its lowest 32 atoms held, in a cell of 1.02 nm² by 25 Å, with a dipole correction. Its k-mesh is 2×2 shifted for structures and 3×3 shifted for energies, which are extrapolated from a Gaussian smearing of 0.2 eV. Each energy had a search for lower electronic states. rev-vdW-DF2's also tested for a magnet, and the other methods have spin only where it found one. Wavenumbers are with the slab held still, so by the reduced mass the stretch of a bond to one of its atoms is too low, by up to about half where that atom is much the lighter. Reactants and products are each at their lowest found, and apart, from runs that aren't among those timed here. Atoms count as bonded within 1.22 times the sum of their covalent radii plus 0.1 Å, and hollows of different stacking aren't told apart.", "search": "The learned potential PET-MAD began 18 scans and 40 guesses with the bonds half made, and refined the lowest, which it also tried at 24 other places. Another learned potential climbed from 32 copies of the lowest tops. DFT tried 2 of the lowest paths, and a lower one may exist. Moves between sites and conformers are taken to be faster than the step. One calculator jumped between all these structures, which is the likely cause of any warning on its trajectory's energy.", "known_errors": ["Against 15 barriers of small molecules on Ru, Rh, Ir and NiAl, derived from measurements (three are those of functionals that match molecular beams, one of them RPBE), the mean absolute error was 0.41 eV (46% of the mean size) in rev-vdW-DF2, 0.50 (55%) in r²SCAN+rVV10, 0.35 (39%) in optB88-vdW and 0.16 (18%) in RPBE. On average rev-vdW-DF2 put the 7 from the gas 0.56 eV (77%) too low, the 5 splittings on the surface 0.29 eV (31%) too low and the 3 recombinations 0.28 eV (22%) too high. In rev-vdW-DF2, 29 differences between them of over 0.2 eV (0.87 on average) were 58% off, and 86% had the right sign. So rev-vdW-DF2 missed our pass mark (0.2 eV and 25%, with differences under 50% off and 85% right in sign). RPBE met it. Trends between faces are barely tested. No measured case had a halogen, a precursor or a large ligand, or was on Mo or a silicide.", "A random 162 steps were searched again on PET-MAD alone, about three times as hard and from another seed. In rev-vdW-DF2 its top was over 0.1 eV lower (about 14% of a typical barrier) in 24, and that much higher in 11. Only 10 of the lower ones were converged saddles that lead to the products, and those were at most 0.5 eV lower.", "As a test of the program alone, VASP made r²SCAN+rVV10 single points on the same structures for 1099 steps of smaller fragments without spin. Its barriers differed from our DFT code's by a mean 0.004 eV (0.6% of their mean size), and by at most 0.03."], "outcome": "The top is a saddle that was converged on DFT's forces, with a negative curvature along its mode. DFT relaxations from its two sides gave the structures before and after it. Those could stop at 0.05 eV/Å, so either may be a shelf and no true minimum.", "top_above_the_reactants_eV": {"rev-vdW-DF2": 0.55, "r²SCAN+rVV10": 0.52, "optB88-vdW": 0.7, "RPBE": 0.9, "range": "0.38 eV, 57% of their mean size (0.18 eV without RPBE)"}, "reaction_energy_eV": {"rev-vdW-DF2": -0.25, "r²SCAN+rVV10": -0.34, "optB88-vdW": -0.11, "RPBE": 0.14, "range": "0.48 eV, 229% of their mean size (0.23 eV without RPBE)", "signs": "differ, but only by RPBE's"}, "rates": {"about": "By transition-state theory, at kT/h over the highest in free energy of the top and the two sides, with no tunnelling, diffusion or count of equivalent paths. Where two fragments meet, a constant is per site, and is to be multiplied by both coverages. The adsorbate's atoms vibrate harmonically on a rigid slab, with imaginary modes and those under 50 cm⁻¹ raised to that, which understates the entropy of what is loosely bound.", "°C": [200, 300, 400], "forward": {"rev-vdW-DF2_zero_point_change_to_the_top_eV": -0.17, "rev-vdW-DF2_prefactor_over_the_top_at_300_°C_per_s": "1.4e+12", "log10_rate_constant_per_s": {"rev-vdW-DF2": [8.1, 8.8, 9.4], "r²SCAN+rVV10": [8.4, 9.1, 9.6], "optB88-vdW": [6.5, 7.5, 8.2], "RPBE": [4.3, 5.7, 6.7], "range": [4.1, 3.4, 2.9], "range_without_RPBE": [1.9, 1.6, 1.4]}}, "backward": {"rev-vdW-DF2_zero_point_change_to_the_top_eV": -0.02, "rev-vdW-DF2_prefactor_over_the_top_at_300_°C_per_s": "1.6e+13", "log10_rate_constant_per_s": {"rev-vdW-DF2": [4.9, 6.4, 7.4], "r²SCAN+rVV10": [4.2, 5.8, 7.0], "optB88-vdW": [4.7, 6.2, 7.3], "RPBE": [5.2, 6.7, 7.7], "range": [1.0, 0.9, 0.7], "range_without_RPBE": [0.7, 0.6, 0.4]}}}, "in_rev-vdW-DF2": {"apart": {"CH3C(C)C(CH3)O*": "C to 3 Ru; C to 1 Ru; O to 1 Ru", "CH3C(C)C(CH2)O*": "C to 3 Ru; C to 1 Ru (×3); O to 1 Ru", "H*": "H to 3 Ru"}, "along_the_path": {"before": {"eV_against_the_top_on_the_structures_mesh": -0.07, "parting_C8–H11_Å": 1.19, "bonded": "C to 3 Ru; C to 1 Ru (×2); C to 2 Ru; H to 1 Ru; O to 1 Ru"}, "top": {"eV_against_the_top_on_the_structures_mesh": 0.0, "parting_C8–H11_Å": 1.44, "bonded": "C to 3 Ru; C to 1 Ru (×3); H to 1 Ru; O to 1 Ru"}, "after": {"eV_against_the_top_on_the_structures_mesh": -0.49, "parting_C8–H11_Å": 2.3, "bonded": "C to 3 Ru; C to 1 Ru (×3); H to 3 Ru; O to 1 Ru"}}, "at_the_top": {"bonds_to_the_slab_Å": {"C1–Ru(s)": [2.01, 2.05, 2.08], "C2–Ru(s)": [2.14], "C7–Ru(s)": [2.42], "C8–Ru(s)": [2.29], "H11–Ru(s)": [1.72], "O12–Ru(s)": [2.08]}, "own_bonds_Å": {"C1–C2": 1.45, "C2–C3": 1.51, "C2–C7": 1.5, "C7–C8": 1.46, "C7–O12": 1.33}, "bader_charge_e": -0.97, "bader_charges_e": {"C1": -0.51, "C2": -0.09, "C3": 0.03, "C7": 0.58, "C8": -0.12, "O12": -1.04}, "work_function_eV": {"clean": 5.3, "with_it": 4.71}, "d_band_centre_of_the_bonded_atoms_when_clean_eV": -1.46, "largest_move_of_a_slab_atom_Å": 0.12, "wavenumbers_cm-1": "812i 94 135 163 198 233 265 280 314 375 406 461 492 563 578 654 723 879 930 999 1014 1081 1097 1211 1221 1253 1342 1388 1407 1425 1682 2908 2967 2989 3010 3078", "structure_Å": "C1 0.00 0.00 1.29; C2 -0.06 1.23 2.05; C3 1.01 1.65 3.02; H4 1.99 1.23 2.73; H5 0.77 1.28 4.04; H6 1.09 2.75 3.07; C7 -1.33 2.03 2.05; C8 -2.62 1.43 2.39; H9 -3.25 2.12 2.97; H10 -2.57 0.42 2.81; H11 -3.69 1.21 1.45; O12 -1.22 3.36 2.09; Ru(s) -1.34 -0.86 0.07; Ru(s) 0.10 1.58 -0.06; Ru(s) 1.46 -0.83 0.11; Ru(s) -2.67 1.52 0.10; Ru(s) -1.27 3.89 0.08"}}, "run_times": ["a search for a fragment's poses with the learned potential PET-MAD (76 atoms): 357 s on 16 vCPUs (AMD EPYC).", "a search for a step's saddles with the learned potential PET-MAD (76 atoms): 651 s on 16 vCPUs (AMD EPYC).", "rev-vdW-DF2 search for a saddle and its ends in our DFT code, with the learned potential PET-MAD choosing the steps (76 atoms): 513 s on 16 vCPUs (AMD EPYC).", "rev-vdW-DF2 relaxation of a slab in our DFT code (64 atoms): 29 s on 16 vCPUs (AMD EPYC).", "rev-vdW-DF2 single point on a slab in our DFT code, with a search for lower electronic states, 3 runs (64 to 76 atoms): 18 to 319 s each on 16 vCPUs (AMD EPYC).", "r²SCAN+rVV10 single point on a slab in our DFT code, with a search for lower electronic states, 2 runs (64 to 76 atoms): 115 to 138 s each on 16 vCPUs (AMD EPYC).", "optB88-vdW single point on a slab in our DFT code, with a search for lower electronic states, 2 runs (64 to 76 atoms): 35 to 47 s each on 16 vCPUs (AMD EPYC).", "RPBE single point on a slab in our DFT code, with a search for lower electronic states, 2 runs (64 to 76 atoms): 31 to 35 s each on 16 vCPUs (AMD EPYC).", "searches for saddles and their ends with a learned potential, and not DFT (76 atoms): 19 s on one shared H100.", "rev-vdW-DF2 force constants of an adsorbate by finite differences in our DFT code, 2 runs (76 atoms): 509 to 510 s each on 16 vCPUs (AMD EPYC)."]}